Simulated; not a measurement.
{"material": "amorphous SiO₂/largely crystalline HfO₂ with an oxide layer of 75% W and 25% Sr", "family": "dipole layers between amorphous silica and largely crystalline hafnia", "design": {"dopant": "W", "codopant": "Sr", "share": 25}, "added_cations_1e14_per_cm2": {"Sr": 1.81, "W": 5.44}, "method": "Learned potentials made this structure. NEP89 quenched the two films, and PET-MAD relaxed them, and then, with every mass set to 25 u, melted the middle of the stack at 5000 K, held it at 3200 K for 4.5 ps, cooled it to 1400 K in 9 ps and then to 100 K, and relaxed it. r²SCAN at 500 eV (PAW, Γ point, dipole correction) then relaxed it for up to 12 steps, towards 0.12 eV/Å. Atoms tagged 0 stayed where the potentials put them, and those tagged 2 moved as one body. The undoped stacks' and crystalline oxides' values were calculated beforehand in the DFT code, with the same PAW files. A threshold shift is the vacuum step of a blank, which is the same stack with a layer of HfO₂, less this stack's.", "check_against_measurements": "This method missed its check: for six elements, differences between mean shifts were 0.32 V off, where 0.25 was allowed and predicting no change gives 0.44. That supports a large change's direction, and not its size. The other quantities are unchecked. Measured with Sr alone, in other stacks: the most negative of five caps of unknown dose (Kirsch et al., Applied Physics Letters, 2008), whose shifts were 0.25 to 0.6 V in size (Sivasubramani et al., VLSI Symposium 2007). No measured shift was compared for W.", "limits": "There is no silicon channel, gate metal or fixed charge, and the layer was put at the interface by hand. The potentials have no explicit long-range electrostatics. PET-MAD's energies favour large dipoles more than r²SCAN's do, so it probably exaggerates differences between layers. The slab's free faces can set its gap. The melt's height is fixed by an assumed volume for each oxide, which the added thickness mostly repeats.", "note": "This is one small glass. Its step scatters from glass to glass by 0.6 to 1.2 V, depending on the layer, so only the mean of many is a prediction. A state's shares are as the DFT code divides it among the atoms, and another division would give other shares.", "zero_of_the_shifts": "The blank only adds HfO₂ to HfO₂, which should shift nothing, yet its vacuum step lies 0.26 ± 0.05 V from that of the stack with no layer, for an unknown cause. So the zero of these shifts is unsure by about that much, and those from the blank were mostly more negative than the measured ones.", "threshold_shift_of_all_cells_V": {"mean": -0.501, "standard_error": 0.077, "cells": 128, "mean_from_the_stack_with_no_layer": -0.236}, "r2SCAN": {"vacuum_step_hafnia_less_silica_eV": 0.134, "slab_gap_eV": 1.822, "highest_filled_state_shares": {"O": 0.96, "Si": 0.0, "Hf": 0.01, "W": 0.03, "Sr": 0.01}, "lowest_empty_state_shares": {"O": 0.36, "Si": 0.04, "Hf": 0.0, "W": 0.6, "Sr": 0.0}, "threshold_shift_V": -0.868, "largest_force_left_eV_per_angstrom": 0.117, "dopants": {"Sr": {"effective_coordination_number": 6.18, "oxygen_bond_angstrom": 2.573, "share_of_its_oxygens_on_Si": 0.33, "share_of_its_oxygens_on_Hf": 0.25}, "W": {"effective_coordination_number": 4.64, "oxygen_bond_angstrom": 1.841, "share_of_its_oxygens_on_Si": 0.19, "share_of_its_oxygens_on_Hf": 0.41}}, "Si_O_Si_bridges": 45, "oxygens_on_one_Si": 6, "O_O_bonds": 0}, "structure_from_the_learned_potentials": {"cell_angstrom": [10.5, 10.5, 31.0], "elements": "O O Si O O O O O O O Si O O O Si Si O O Si Si O O Si Si O O Si O Si Si O Si Si Si Si Si O Si Si O Si O Si O O O O O Si O O O O O O Si O O O O O O O Si O O Si O O O O O O Hf Hf Hf O O O Hf O O O O O Hf O O O Hf Hf Hf O O O Hf O O O O O Hf O O O O O O O Hf O O O O Hf O Hf O O Hf Hf O O O Hf O O O O O Hf O Hf Hf Hf Hf O Hf O O O Hf O Hf O O O O W O W O Sr W W O O O Sr O W O O O O O O O O O W O", "tags": "1010001011010010111101101000001110001111111110101111000010000010000101112211222121112211111212222121121221212212111112122111222222211112111222211111111111111111111111111111", "positions_angstrom": [[8.462, 8.711, 10.388], [10.096, 2.97, 6.422], [2.75, 9.174, 10.787], [10.276, 7.886, 8.545], [8.275, 9.634, 7.901], [0.673, 5.413, 7.663], [7.365, 2.703, 10.462], [6.567, 9.819, 5.756], [0.482, 5.923, 9.973], [1.369, 5.648, 12.444], [7.968, 6.648, 6.77], [9.276, 6.782, 17.776], [10.433, 0.871, 7.966], [6.603, 4.826, 8.763], [7.992, 7.178, 13.673], [10.237, 1.318, 6.411], [7.175, 2.209, 13.122], [3.52, 1.941, 11.361], [7.214, 1.562, 11.613], [2.842, 4.869, 11.997], [8.426, 7.992, 5.915], [5.847, 0.708, 11.388], [5.859, 2.473, 14.087], [3.906, 7.888, 8.321], [4.055, 5.787, 12.486], [9.047, 0.356, 5.787], [1.273, 0.52, 8.797], [5.052, 3.951, 6.941], [8.095, 9.594, 6.289], [8.754, 8.41, 8.853], [6.658, 6.334, 13.242], [5.59, 5.239, 12.759], [3.105, 2.68, 10.014], [2.573, 0.771, 6.257], [4.541, 2.48, 7.392], [5.128, 10.182, 6.422], [4.699, 1.396, 13.62], [0.716, 4.056, 12.851], [8.674, 9.409, 11.832], [7.798, 8.66, 12.972], [7.108, 4.316, 10.215], [5.342, 3.979, 13.744], [4.4, 0.841, 12.118], [2.921, 4.27, 10.476], [3.526, 9.983, 11.958], [2.347, 10.496, 7.693], [6.253, 2.336, 15.62], [4.578, 6.407, 8.172], [9.971, 4.608, 10.17], [2.33, 3.626, 12.952], [8.484, 5.11, 10.581], [0.044, 3.703, 11.405], [7.896, 7.128, 8.34], [5.435, 1.147, 7.104], [3.135, 2.264, 6.596], [9.962, 4.317, 7.384], [8.432, 0.492, 11.642], [4.354, 2.448, 8.998], [2.32, 7.533, 8.082], [6.473, 6.124, 6.413], [8.878, 5.3, 6.66], [1.109, 0.936, 5.576], [3.892, 8.605, 9.778], [0.96, 6.769, 8.557], [9.624, 3.639, 8.831], [4.681, 8.892, 7.307], [5.628, 5.337, 7.564], [1.772, 2.002, 9.378], [3.78, 10.468, 5.498], [9.879, 0.078, 15.157], [1.988, 7.907, 11.45], [1.522, 9.995, 10.038], [5.714, 5.676, 23.492], [6.969, 2.174, 25.073], [6.129, 2.656, 17.681], [5.8, 2.243, 21.394], [8.437, 5.678, 23.678], [5.715, 2.174, 23.491], [5.677, 0.425, 25.448], [3.218, 7.579, 20.035], [5.675, 7.431, 25.447], [1.695, 3.986, 21.024], [1.194, 1.801, 16.349], [9.692, 5.517, 19.889], [0.422, 3.926, 25.44], [9.553, 7.426, 23.966], [4.329, 9.452, 20.032], [9.765, 7.37, 21.793], [7.08, 3.963, 21.826], [8.256, 4.005, 20.227], [8.343, 0.257, 19.419], [6.971, 9.173, 25.073], [7.572, 4.091, 17.622], [3.189, 2.177, 23.687], [5.717, 9.171, 23.49], [9.552, 3.926, 23.965], [0.423, 0.426, 25.44], [7.025, 0.545, 21.121], [8.439, 9.175, 23.679], [4.027, 5.579, 19.942], [7.15, 8.96, 19.588], [4.301, 7.429, 23.978], [9.964, 0.406, 21.804], [8.118, 7.424, 25.496], [2.864, 3.926, 25.5], [4.554, 7.451, 21.676], [5.676, 3.928, 25.448], [6.508, 2.995, 19.66], [8.116, 3.926, 25.492], [1.714, 9.175, 25.073], [7.062, 7.488, 21.661], [0.422, 7.426, 25.44], [4.555, 0.438, 21.913], [9.781, 3.924, 21.845], [5.706, 5.642, 21.347], [3.903, 7.576, 18.08], [0.362, 2.204, 21.284], [0.465, 5.67, 23.484], [4.214, 3.292, 17.817], [1.715, 5.674, 25.072], [6.97, 5.676, 25.073], [1.835, 7.421, 21.613], [4.517, 3.889, 21.795], [7.094, 5.733, 19.865], [9.552, 0.427, 23.967], [3.187, 9.179, 23.687], [2.863, 0.427, 25.502], [3.188, 5.678, 23.686], [0.462, 2.174, 23.485], [8.118, 0.425, 25.495], [4.303, 0.427, 23.979], [7.084, 0.97, 18.06], [8.386, 7.382, 20.134], [0.504, 9.11, 21.365], [5.987, 9.225, 21.286], [4.303, 3.928, 23.976], [9.263, 2.197, 19.977], [3.181, 3.744, 19.555], [1.384, 6.441, 16.569], [0.464, 9.171, 23.485], [8.435, 2.175, 23.679], [1.716, 2.176, 25.072], [2.861, 7.426, 25.501], [0.653, 5.712, 21.334], [2.017, 0.361, 21.989], [1.23, 7.916, 14.202], [10.241, 9.129, 12.229], [5.988, 4.708, 11.293], [0.605, 7.549, 12.7], [1.598, 9.398, 16.713], [0.509, 5.832, 17.894], [4.186, 1.894, 20.043], [9.038, 2.457, 15.457], [0.45, 0.18, 16.572], [3.063, 0.391, 20.548], [1.38, 6.636, 19.368], [6.534, 6.403, 17.089], [1.624, 4.314, 18.263], [2.455, 3.8, 15.94], [8.276, 7.115, 15.248], [8.186, 5.573, 16.534], [1.813, 1.654, 19.822], [9.621, 9.058, 19.917], [0.008, 3.786, 14.183], [9.795, 0.348, 17.977], [9.887, 4.616, 16.833], [5.016, 8.298, 15.505], [9.444, 6.69, 12.954], [7.921, 4.638, 15.084], [4.039, 5.697, 15.806], [4.838, 7.023, 16.633], [1.965, 9.432, 19.901]]}, "structure_after_r2SCAN": {"cell_angstrom": [10.5, 10.5, 31.0], "elements": "O O Si O O O O O O O Si O O O Si Si O O Si Si O O Si Si O O Si O Si Si O Si Si Si Si Si O Si Si O Si O Si O O O O O Si O O O O O O Si O O O O O O O Si O O Si O O O O O O Hf Hf Hf O O O Hf O O O O O Hf O O O Hf Hf Hf O O O Hf O O O O O Hf O O O O O O O Hf O O O O Hf O Hf O O Hf Hf O O O Hf O O O O O Hf O Hf Hf Hf Hf O Hf O O O Hf O Hf O O O O W O W O Sr W W O O O Sr O W O O O O O O O O O W O", "tags": "1010001011010010111101101000001110001111111110101111000010000010000101112211222121112211111212222121121221212212111112122111222222211112111222211111111111111111111111111111", "positions_angstrom": [[8.464, 8.731, 10.377], [10.096, 2.97, 6.422], [2.714, 9.145, 10.787], [10.276, 7.886, 8.545], [8.275, 9.634, 7.901], [0.673, 5.413, 7.663], [7.341, 2.688, 10.428], [6.567, 9.819, 5.756], [0.453, 5.919, 9.967], [1.285, 5.629, 12.44], [7.968, 6.648, 6.77], [8.797, 6.75, 17.651], [10.433, 0.871, 7.966], [6.603, 4.826, 8.763], [7.86, 7.211, 13.62], [10.237, 1.318, 6.411], [7.063, 2.232, 13.078], [3.457, 1.89, 11.322], [7.155, 1.558, 11.587], [2.764, 4.859, 11.99], [8.426, 7.992, 5.915], [5.796, 0.695, 11.346], [5.725, 2.499, 14.022], [3.906, 7.888, 8.321], [3.974, 5.814, 12.393], [9.047, 0.356, 5.787], [1.273, 0.52, 8.797], [5.052, 3.951, 6.941], [8.095, 9.594, 6.289], [8.754, 8.41, 8.853], [6.556, 6.379, 13.091], [5.498, 5.255, 12.68], [3.083, 2.675, 9.998], [2.573, 0.771, 6.257], [4.541, 2.48, 7.392], [5.128, 10.182, 6.422], [4.608, 1.386, 13.571], [0.644, 4.03, 12.847], [8.643, 9.438, 11.83], [7.712, 8.695, 12.917], [7.084, 4.3, 10.213], [5.216, 3.999, 13.656], [4.349, 0.805, 12.088], [2.867, 4.248, 10.468], [3.494, 9.937, 11.957], [2.347, 10.496, 7.693], [6.069, 2.35, 15.554], [4.578, 6.407, 8.172], [9.943, 4.605, 10.171], [2.258, 3.607, 12.933], [8.454, 5.1, 10.581], [-0.008, 3.679, 11.394], [7.896, 7.128, 8.34], [5.435, 1.147, 7.104], [3.135, 2.264, 6.596], [9.962, 4.317, 7.384], [8.394, 0.516, 11.625], [4.354, 2.448, 8.998], [2.32, 7.533, 8.082], [6.473, 6.124, 6.413], [8.878, 5.3, 6.66], [1.109, 0.936, 5.576], [3.873, 8.591, 9.779], [0.96, 6.769, 8.557], [9.624, 3.639, 8.831], [4.681, 8.892, 7.307], [5.628, 5.337, 7.564], [1.76, 2.014, 9.33], [3.78, 10.468, 5.498], [9.569, 0.038, 14.996], [1.91, 7.887, 11.407], [1.514, 10.0, 10.032], [5.126, 5.658, 23.321], [6.381, 2.156, 24.902], [5.652, 2.632, 17.583], [5.293, 2.205, 21.234], [7.849, 5.66, 23.508], [5.126, 2.156, 23.32], [5.089, 0.407, 25.277], [2.712, 7.571, 19.852], [5.087, 7.413, 25.277], [1.166, 3.996, 20.909], [0.834, 1.717, 16.321], [9.202, 5.493, 19.743], [-0.166, 3.908, 25.269], [8.965, 7.408, 23.796], [3.816, 9.432, 19.848], [9.222, 7.36, 21.631], [6.521, 3.952, 21.691], [7.754, 4.0, 20.112], [7.86, 0.234, 19.313], [6.383, 9.155, 24.902], [7.029, 4.135, 17.489], [2.601, 2.159, 23.517], [5.129, 9.153, 23.319], [8.963, 3.908, 23.794], [-0.165, 0.408, 25.27], [6.49, 0.519, 20.997], [7.851, 9.157, 23.509], [3.508, 5.589, 19.806], [6.636, 8.942, 19.458], [3.713, 7.411, 23.807], [9.388, 0.388, 21.598], [7.53, 7.406, 25.326], [2.275, 3.908, 25.329], [4.014, 7.453, 21.514], [5.087, 3.91, 25.278], [6.032, 2.989, 19.529], [7.528, 3.908, 25.321], [1.126, 9.157, 24.902], [6.516, 7.456, 21.508], [-0.167, 7.408, 25.27], [3.984, 0.416, 21.742], [9.235, 3.901, 21.692], [5.175, 5.632, 21.183], [3.424, 7.509, 17.892], [-0.163, 2.192, 21.13], [-0.123, 5.652, 23.313], [3.755, 3.326, 17.712], [1.127, 5.656, 24.901], [6.382, 5.658, 24.902], [1.31, 7.42, 21.451], [3.937, 3.83, 21.554], [6.582, 5.713, 19.72], [8.964, 0.409, 23.796], [2.598, 9.161, 23.517], [2.274, 0.409, 25.332], [2.599, 5.66, 23.515], [-0.126, 2.156, 23.315], [7.53, 0.407, 25.324], [3.715, 0.409, 23.808], [6.579, 0.939, 17.993], [7.856, 7.368, 19.984], [-0.024, 9.096, 21.199], [5.448, 9.194, 21.132], [3.715, 3.911, 23.805], [8.765, 2.202, 19.805], [2.719, 3.696, 19.51], [0.886, 6.317, 16.403], [-0.124, 9.153, 23.315], [7.847, 2.157, 23.508], [1.128, 2.158, 24.901], [2.273, 7.408, 25.33], [0.134, 5.714, 21.205], [1.451, 0.358, 21.809], [1.192, 7.926, 14.164], [10.201, 9.148, 12.241], [5.921, 4.671, 11.242], [0.533, 7.543, 12.682], [1.136, 9.307, 16.698], [0.039, 5.788, 17.788], [3.737, 1.804, 19.818], [8.777, 2.49, 15.426], [0.029, 0.118, 16.489], [2.538, 0.371, 20.383], [0.873, 6.676, 19.199], [6.041, 6.405, 16.807], [1.152, 4.305, 18.196], [2.037, 3.787, 15.926], [7.999, 7.14, 15.198], [7.743, 5.558, 16.44], [1.335, 1.704, 19.692], [9.123, 9.015, 19.732], [-0.08, 3.75, 14.172], [9.287, 0.336, 17.811], [9.392, 4.531, 16.82], [4.506, 8.344, 15.33], [9.356, 6.738, 12.959], [7.644, 4.652, 14.942], [3.547, 5.724, 15.523], [4.336, 7.023, 16.407], [1.439, 9.442, 19.726]]}, "run_times": ["melt and quench of 2 cells with the learned potential PET-MAD, 64 runs (172 atoms): 2,326 to 5,954 s each on 4 vCPUs (AMD EPYC, Intel Xeon).", "r²SCAN relaxation, 128 runs (172 atoms): 147 to 1,812 s each on 16 vCPUs (AMD EPYC, Intel Xeon).", "HSE06 single point, 4 runs (172 atoms): 486 to 867 s each on 16 vCPUs (AMD EPYC, Intel Xeon)."]}